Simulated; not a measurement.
{"formula": "Y2Ni3ZnSi4", "space_group": "P-4m2", "property": "electric field gradients and quadrupole couplings", "method": {"name": "r²SCAN", "program": "our DFT code", "known_error": "In our tests on 74 crystals, 83 quadrupole couplings of various elements lay typically 10% from the measured ones, and within 25% four times in five, though small ones can be far off."}, "notes": ["The gradients are for atoms at rest. Vzz is the tensor's principal value of largest size. A coupling is the size of eQVzz/h, for the isotope's tabulated quadrupole moment Q (Stone, IAEA, INDC(NDS)-0833, 2021). A site's number counts its element's sites in the structure's order."], "caution": "Some of these results are doubtful; see the notes after them.", "values": {"sites": {"Y": {"Vzz_1e21_V_per_m2": 3.94, "asymmetry": 0.31}, "Ni1": {"Vzz_1e21_V_per_m2": -1.23, "asymmetry": 0.0, "isotope": "61Ni", "quadrupole_coupling_size_MHz": 4.81, "highest_NQR_line_MHz": 2.4}, "Ni2": {"Vzz_1e21_V_per_m2": -0.26, "asymmetry": 0.24, "isotope": "61Ni", "quadrupole_coupling_size_MHz": 1.04, "highest_NQR_line_MHz": 0.523}, "Zn": {"Vzz_1e21_V_per_m2": -1.67, "asymmetry": 0.0, "Vzz_axis": "along c", "isotope": "67Zn", "quadrupole_coupling_size_MHz": 4.91, "highest_NQR_line_MHz": 1.47}, "Si1": {"Vzz_1e21_V_per_m2": -3.08, "asymmetry": 0.0}, "Si2": {"Vzz_1e21_V_per_m2": -3.2, "asymmetry": 0.0}, "Si3": {"Vzz_1e21_V_per_m2": 0.69, "asymmetry": 0.53}}}, "structure": {"cell": {"a": 3.945, "c": 9.708}, "sites": [["Y", "2g", 0, 0.5, 0.2572], ["Ni", "1a", 0, 0, 0], ["Ni", "2g", 0, 0.5, 0.6211], ["Zn", "1b", 0.5, 0.5, 0], ["Si", "1c", 0.5, 0.5, 0.5], ["Si", "1d", 0, 0, 0.5], ["Si", "2g", 0, 0.5, 0.8563]], "relaxed_in": "r²SCAN", "starting_structure": "a calculated one from the Alexandria database"}, "ground_state": {"method": "r²SCAN", "program": "our DFT code", "energy_above_hull_meV_per_atom": 0, "magnetic_order": "none"}, "notes_on_the_results": {"notes": ["The gradient at Ni1 and Ni2 is less sure than the known error says. In our repeats of gradients over 0.3 × 10²¹ V/m² that passed our other checks, our DFT code's and VASP's sizes differed by over a quarter at 17 of 48 sites of Ni and 12 of 44 of Ir, against 4% of all others.", "At Y, Ni1, Ni2, Si1, Si2 and Si3, a coarser mesh of k-points may change the gradient by up to a quarter, or by 0.04 × 10²¹ V/m² where it is small."]}, "run_times": {"this_property": ["Our DFT code, r²SCAN single point with electric field gradients (10 atoms, 2,700 k-points): 29 s on 16 vCPUs (AMD EPYC).", "Our DFT code, r²SCAN single point with electric field gradients (10 atoms, 1,280 k-points): 56 s on 4 vCPUs (AMD EPYC).", "Together these used 11 vCPU-minutes."]}}